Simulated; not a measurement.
{"material": "amorphous Si₅₃Ge₃₀Al₁₇ oxide", "family": "silicate glasses and oxynitrides", "design": {"base": "Si", "second": "Ge", "second_percent": 30, "third": "Al", "third_percent": 17, "fourth": null, "fourth_percent": 0, "nitrogen": 0}, "nominal_atomic_percent": {"Al": 5.83, "Ge": 10.29, "O": 65.69, "Si": 18.18}, "method": "One cell of this glass, which learned potentials quenched from the melt and DFT then relaxed. One cell's values scatter about the glass's. Springs kept the hot anions from pairing. So fast a quench leaves more disorder than a real glass has, and the composition may really crystallise or unmix. VASP then calculated the cells in r²SCAN+rVV10 at one k-point, without spin. A cell counts as relaxed if no force is over 0.15 eV/Å. A learned potential proposes how the ions follow a strain or a field, and directions in which it slides are pinned. That can leave one cell's modulus a fifth too high. The moduli are Voigt's averages, an upper bound. Neighbours are counted within 1.32 times the cation's usual distance to its three nearest anions, and their means are over the cations. The mean bond length averages each kind of bond's median. The formation energy is from the elements' crystals and molecules, whose runs had their own cutoff and k-meshes, with no correction. The electrons' responses are plain r²SCAN's. The spectrum is of independent electrons on a finer mesh, with the empty bands raised by HSE06's shift. Tauc's line is fitted where α is 30,000 to 200,000 per cm, and no gap is given where it ends well below the cells' lowest transitions. The index is at 633 nm, from ε∞ in a finite field, with that spectrum's dispersion.", "check_against_measurements": {"summary": "Against measurements on dense films and bulk glasses of oxides and oxynitrides, this method's mean error, and its root-mean-square error in a change, were: density 1% low and 5% (45 cases); Young's modulus 18% low and 21% (29 cases); index 1% high and 3% (34 cases); dielectric constant κ 3% low and 37% (76 cases); Tauc gap 13% low and 23% (31 cases, and 1 with no value). Over amorphous materials of all sorts, they were 1% high and 2% for 50 bond lengths, and 1% high and 13% for 53 coordination numbers. No formation energy or thermal conductivity was compared.", "properties": {"density": {"bar": "met", "least_change_taken_as_resolved": "12%"}, "Young's modulus": {"bar": "missed, with an error in a change of 21% (23% among films), against a bar of 11% and 64% for predicting no change", "least_change_taken_as_resolved": "26%"}, "refractive index": {"bar": "missed, with an error in a change of 4.1% among films, against a bar of 3.5% and 19% for predicting no change", "least_change_taken_as_resolved": "7%"}, "dielectric constant κ": {"bar": "missed, with an error in a change of 37% (45% among films), against a bar of 15% and 90% for predicting no change", "least_change_taken_as_resolved": "57%"}, "Tauc gap": {"bar": "missed, with an error in a change of 23%, against a bar of 9% and 39% for predicting no change", "least_change_taken_as_resolved": "26%"}, "mean bond length": {"bar": "missed, with an error in a change of 2.7% among films, against a bar of 2% and 22% for predicting no change", "least_change_taken_as_resolved": "4%"}, "mean coordination number": {"bar": "missed, with an error in a change of 13% (15% among films), against a bar of 10% and 69% for predicting no change", "least_change_taken_as_resolved": "17%"}}}, "atoms_in_the_cell": {"Al": 6, "Ge": 10, "O": 65, "Si": 18}, "density_g_per_cm3": 2.788, "youngs_modulus_gpa": 56.194, "mean_coordination": 4.059, "mean_bond_length_angstrom": 1.682, "formation_energy_ev_per_atom": -2.597, "static_dielectric_constant": 4.813, "refractive_index": 1.537, "tauc_gap_ev": 5.942, "bulk_modulus_gpa": 26.926, "shear_modulus_gpa": 24.386, "electronic_dielectric_constant": 2.33, "hse06_gap_between_levels_at_gamma_ev": 5.478, "failures": [], "structure_from_the_learned_potential": {"cubic_cell_side_angstrom": 11.406, "positions_angstrom": {"Al": [[5.104, 0.193, 1.815], [2.697, 6.923, 10.886], [11.094, 6.913, 0.792], [4.123, 2.186, 8.297], [10.958, 5.038, 4.126], [9.299, 3.227, 2.229]], "Ge": [[5.788, 7.481, 7.579], [10.25, 6.009, 8.247], [1.716, 9.461, 7.647], [1.913, 6.552, 7.898], [0.656, 3.796, 1.367], [0.55, 7.83, 3.991], [8.229, 5.761, 1.977], [1.986, 1.337, 9.409], [4.91, 3.048, 4.573], [7.401, 9.878, 0.825]], "O": [[0.533, 5.498, 8.17], [9.722, 9.781, 9.983], [2.181, 3.259, 0.814], [8.575, 4.119, 0.843], [3.37, 10.035, 7.796], [10.925, 2.671, 1.94], [0.383, 1.644, 9.897], [8.155, 2.456, 3.179], [2.133, 7.212, 3.567], [5.839, 5.827, 7.141], [11.027, 3.801, 5.293], [3.212, 2.748, 9.889], [9.296, 6.38, 0.666], [10.533, 2.76, 7.79], [8.004, 0.354, 4.569], [3.748, 5.515, 2.265], [4.665, 8.262, 6.457], [1.575, 7.907, 6.793], [4.842, 3.482, 7.514], [3.932, 0.41, 2.98], [0.931, 10.635, 6.618], [4.915, 9.978, 10.289], [4.079, 7.759, 0.094], [7.531, 10.515, 8.793], [7.921, 11.214, 11.233], [8.706, 10.258, 6.499], [9.458, 5.047, 7.007], [1.627, 6.748, 1.042], [9.905, 3.266, 10.373], [10.312, 7.762, 8.313], [9.343, 0.943, 9.289], [0.688, 9.657, 9.03], [4.727, 3.988, 0.4], [10.812, 7.817, 2.46], [6.379, 10.505, 2.069], [2.333, 7.503, 9.285], [9.236, 9.338, 4.109], [9.384, 5.619, 9.72], [6.351, 2.287, 5.126], [5.067, 3.279, 2.845], [6.671, 8.491, 0.04], [3.159, 5.55, 7.247], [2.538, 1.554, 7.797], [1.681, 0.469, 4.37], [4.537, 4.625, 5.193], [10.543, 0.038, 4.925], [5.403, 7.572, 9.269], [6.483, 5.393, 1.97], [7.317, 8.27, 7.341], [8.92, 9.312, 1.487], [8.2, 7.208, 3.003], [1.047, 4.931, 2.805], [5.949, 10.486, 6.79], [5.014, 0.92, 9.035], [3.679, 1.935, 5.077], [2.757, 0.07, 10.298], [8.775, 2.66, 5.833], [3.818, 10.604, 5.282], [2.795, 5.234, 10.545], [11.129, 6.609, 4.847], [9.527, 4.845, 3.045], [11.309, 7.858, 10.803], [0.752, 9.481, 4.247], [4.862, 0.795, 0.27], [11.201, 5.01, 0.35]], "Si": [[10.368, 2.178, 9.29], [4.56, 4.883, 6.813], [3.3, 0.489, 4.437], [9.621, 4.741, 11.058], [5.075, 4.581, 1.875], [5.244, 8.443, 10.631], [4.453, 9.882, 6.576], [10.855, 8.732, 9.538], [2.275, 6.106, 2.418], [9.221, 8.435, 2.783], [9.964, 3.555, 6.484], [7.862, 1.971, 4.679], [7.371, 9.896, 7.332], [4.428, 0.104, 10.284], [9.113, 10.695, 5.009], [8.671, 10.986, 9.813], [0.641, 10.879, 5.074], [3.269, 3.84, 11.096]]}}, "structure_relaxed_by_dft": {"cubic_cell_side_angstrom": 11.318, "positions_angstrom": {"Al": [[5.08, 0.239, 1.794], [2.602, 6.925, 10.782], [11.021, 6.886, 0.83], [4.084, 2.164, 8.166], [10.896, 4.97, 4.111], [9.226, 3.17, 2.194]], "Ge": [[5.759, 7.426, 7.518], [10.162, 5.954, 8.143], [1.688, 9.402, 7.589], [1.9, 6.509, 7.78], [0.664, 3.756, 1.339], [0.584, 7.759, 4.098], [8.167, 5.702, 1.988], [1.983, 1.319, 9.325], [4.859, 3.025, 4.489], [7.345, 9.766, 0.888]], "O": [[0.536, 5.438, 8.071], [9.594, 9.655, 9.945], [2.196, 3.229, 0.786], [8.497, 4.101, 0.838], [3.343, 9.967, 7.744], [10.846, 2.612, 1.889], [0.401, 1.652, 9.861], [8.075, 2.377, 3.116], [2.152, 7.132, 3.625], [5.847, 5.783, 7.039], [10.988, 3.702, 5.245], [3.197, 2.753, 9.753], [9.232, 6.352, 0.677], [10.459, 2.699, 7.733], [7.882, 0.283, 4.521], [3.714, 5.457, 2.245], [4.623, 8.194, 6.399], [1.543, 7.871, 6.665], [4.815, 3.448, 7.376], [3.887, 0.46, 2.933], [0.909, 10.587, 6.564], [4.921, 9.893, 10.223], [4.014, 7.7, 0.095], [7.412, 10.458, 8.79], [7.864, 11.128, 11.232], [8.669, 10.256, 6.539], [9.371, 4.971, 6.915], [1.608, 6.736, 1.071], [9.832, 3.269, 10.294], [10.254, 7.713, 8.208], [9.276, 0.918, 9.27], [0.648, 9.634, 8.962], [4.709, 4.021, 0.318], [10.746, 7.71, 2.517], [6.282, 10.394, 2.097], [2.307, 7.505, 9.147], [9.186, 9.201, 4.2], [9.293, 5.613, 9.626], [6.284, 2.257, 5.069], [5.013, 3.202, 2.75], [6.641, 8.373, 0.081], [3.162, 5.53, 7.135], [2.495, 1.519, 7.692], [1.633, 0.516, 4.301], [4.529, 4.628, 5.069], [10.43, 0.078, 4.868], [5.377, 7.471, 9.211], [6.423, 5.357, 1.981], [7.286, 8.229, 7.305], [8.868, 9.243, 1.572], [8.135, 7.121, 3.041], [1.034, 4.887, 2.796], [5.902, 10.422, 6.719], [4.98, 0.901, 8.906], [3.618, 1.95, 5.052], [2.765, 0.07, 10.234], [8.714, 2.577, 5.766], [3.752, 10.532, 5.223], [2.696, 5.233, 10.434], [11.04, 6.517, 4.893], [9.464, 4.771, 3.044], [11.263, 7.775, 10.711], [0.749, 9.435, 4.192], [4.888, 0.833, 0.24], [11.128, 4.993, 0.349]], "Si": [[10.293, 2.157, 9.244], [4.561, 4.86, 6.692], [3.246, 0.515, 4.386], [9.542, 4.746, 10.973], [5.033, 4.541, 1.825], [5.217, 8.351, 10.569], [4.409, 9.815, 6.509], [10.761, 8.659, 9.467], [2.262, 6.071, 2.43], [9.176, 8.335, 2.849], [9.902, 3.474, 6.416], [7.783, 1.905, 4.62], [7.311, 9.857, 7.316], [4.437, 0.105, 10.187], [9.032, 10.603, 5.013], [8.578, 10.894, 9.798], [0.614, 10.834, 5.021], [3.238, 3.848, 10.958]]}}, "run_times": ["melt and quench on the learned potential PET-MAD-S 1.6 (with VASP's single points, to correct its pressure), 6 runs (99 to 102 atoms): 8,138 to 25,279 s each on 4 vCPUs (AMD EPYC).", "r²SCAN+rVV10 relaxation in VASP, 6 runs (99 to 102 atoms): 574 to 2,256 s each on 16 vCPUs (AMD EPYC).", "r²SCAN response to a field in VASP, 4 runs (99 to 102 atoms): 1,251 to 2,452 s each on 16 vCPUs (AMD EPYC, Intel Xeon).", "r²SCAN+rVV10 force constants in VASP, 4 runs (99 to 102 atoms): 910 to 1,318 s each on 16 vCPUs (AMD EPYC, Intel Xeon).", "r²SCAN+rVV10 elastic constants in VASP, 6 runs (99 to 102 atoms): 1,724 to 3,126 s each on 16 vCPUs (AMD EPYC, Intel Xeon).", "HSE06 levels in VASP, 4 runs (99 to 102 atoms): 169 to 245 s each on 16 vCPUs (AMD EPYC, Intel Xeon).", "r²SCAN optical spectrum in VASP, 4 runs (99 to 102 atoms): 414 to 782 s each on 16 vCPUs (AMD EPYC, Intel Xeon).", "r²SCAN response to a field in VASP (again, by damped steps, as the Born charges had missed their sum rule), 3 runs (99 to 102 atoms): 2,158 to 5,133 s each on 16 vCPUs (AMD EPYC)."]}